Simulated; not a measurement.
{"formula": "NaFe(PO4)F", "space_group": "Pbcn", "property": "band gap", "method": {"name": "HSE06, without phonons or spin–orbit coupling", "program": "dft", "known_error": "In our tests on 44 magnetic insulators of 3d metals, HSE06 missed the measured gap, mostly an edge of absorption, by 0.7 eV on average, and was usually too wide."}, "notes": ["Whether the gap is direct is judged in the zone of the magnetic cell, which is twice as large as the crystal's primitive cell and folds its bands.", "Excitations within a partly filled d shell can absorb light far below this gap.", "The remaining notes are on the crystal's structure and ground state.", "A real form can lie above another if it is made at high pressure or temperature. DFT can also misrank two forms, as r²SCAN puts rutile above anatase, and hcp Co above bcc.", "r²SCAN+U can choose the wrong magnetic order, or give one to a crystal that really has none."], "caution": "The crystal's structure or ground state is in some doubt; see the notes after the results.", "values": {"band_gap_eV": 3.78, "gap_type": "direct", "least_direct_gap_eV": 3.78, "sizes_of_the_largest_moments_within_atomic_spheres_μB": {"Fe": 4.02, "F": 0.13, "O": 0.12}}, "structure": {"cell": {"a": 5.091, "b": 14.116, "c": 11.387}, "sites": [["Na", "8d", 0.2407, 0.2524, 0.1591], ["Fe", "8d", 0.2155, 0.0218, 0.6672], ["P", "8d", 0.1995, 0.3882, 0.9049], ["O", "8d", 0.0959, 0.411, 0.6173], ["O", "8d", 0.1441, 0.0299, 0.345], ["O", "8d", 0.2304, 0.2073, 0.3567], ["O", "8d", 0.2546, 0.3926, 0.038], ["F", "4c", 0, 0.4126, 0.25], ["F", "4c", 0, 0.8763, 0.25]], "relaxed_in": "r²SCAN+U (U = 2.5 eV on Fe)", "starting_structure": "a measured one from the Crystallography Open Database"}, "ground_state": {"method": "r²SCAN+U", "program": "dft", "energy_above_hull_meV_per_atom": 48, "band_gap_eV": 2.67, "magnetic_order": "antiferromagnetic"}, "notes_on_the_results": {"notes": ["The remaining notes are on the crystal's structure and ground state.", "The crystal lies 48 meV per atom above another structure of this formula, one from our own calculations in space group C2/c."]}, "run_times": {"this_property": ["HSE06 single point with band energies (128 atoms, 6 k-points, bands at 3 k-points, spin-polarised): 6.8 min on 32 vCPUs (Intel Xeon)."]}}